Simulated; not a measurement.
{"formula": "RbVO2(SeO4)·3H2O", "space_group": "P2_1", "property": "Seebeck coefficient against doping and temperature", "of": {"carriers": "holes"}, "method": {"name": "Boltzmann equation at a constant relaxation time, on HSE06's bands with spin–orbit coupling, as our own script fitted them to its levels and r²SCAN's", "program": "The DFT code and BoltzTraP2 26.3.1", "known_error": "In our only tests with gaps over 1 eV in r²SCAN, on three oxides and TiCoSb, whose gaps reach 2.2 eV, it fell short of all 14 measured coefficients, typically by a third. Our checks add no k-points between the lines that a note describes, so a value can occasionally be off by several times what they show, above all where many bands cross near an edge, as in a supercell."}, "notes": ["Each mass is that of one parabolic band with as many holes and the same conductivity or Seebeck coefficient.", "The values without an axis are for grains of all orientations side by side. In so low a symmetry the axes are the conductivity's principal ones, which are found anew at each doping and temperature.", "While one sign of carrier conducts, the coefficient depends on how the relaxation time changes with energy, and not on its length. The second set of values has scattering in proportion to the density of states, which in doped crystals missed measurements by more, nearly always falling short, and sometimes had the wrong sign.", "The highest power factor is sought among the dopings of 10¹⁷ to 10²¹ per cm³ that give the coefficient the carriers' own sign, and leave the Fermi level within 0.5 eV of the gap.", "Doping only moves the Fermi level in the static crystal's bands, which is crude at 10²¹ per cm³. Phonon drag and polarons are left out, and whether the crystal can be so doped or so heated isn't calculated.", "The remaining notes are on the crystal's structure and ground state.", "In a chromate or an alkali metal's vanadate, the gap in r²SCAN can be too wide, as four were by 15 to 23% in our tests."], "caution": "Some of these results are doubtful; see the notes after them.", "structure": {"cell": {"a": 6.376, "b": 9.924, "c": 6.855, "beta": 108.15}, "sites": [["Rb", "2a", 0.1795, 0.0012, 0.1766], ["V", "2a", 0.1239, 0.3469, 0.3886], ["H", "2a", 0.0258, 0.114, 0.6453], ["H", "2a", 0.1872, 0.6162, 0.2774], ["H", "2a", 0.2771, 0.5522, 0.6913], ["H", "2a", 0.3201, 0.4205, 0.8134], ["H", "2a", 0.3925, 0.6782, 0.0878], ["H", "2a", 0.4739, 0.203, 0.6876], ["Se", "2a", 0.4188, 0.8511, 0.7336], ["O", "2a", 0.047, 0.297, 0.1531], ["O", "2a", 0.066, 0.5594, 0.294], ["O", "2a", 0.1655, 0.8778, 0.5705], ["O", "2a", 0.1863, 0.2073, 0.5236], ["O", "2a", 0.2191, 0.4607, 0.6898], ["O", "2a", 0.3773, 0.7112, 0.2157], ["O", "2a", 0.4313, 0.401, 0.415], ["O", "2a", 0.4525, 0.6916, 0.7909], ["O", "2a", 0.4686, 0.9469, 0.9338]], "relaxed_in": "r²SCAN", "starting_structure": "a calculated one from the Materials Project"}, "values": {"net_doping_per_cm3": [1e+18, 1e+19, 1e+20, 1e+21], "seebeck_coefficient_microvolt_per_K": {"300 K": [762, 564, 365, 161], "600 K": [781, 583, 384, 178], "900 K": [800, 602, 403, 200]}, "seebeck_coefficient_with_scattering_by_density_of_states_microvolt_per_K": {"300 K": [737, 539, 340, 138], "600 K": [770, 572, 373, 168], "900 K": [802, 603, 404, 204]}, "seebeck_coefficient_by_axis_microvolt_per_K": {"best conducting": {"300 K": [765, 567, 368, null], "600 K": [null, null, null, null], "900 K": [null, null, null, null]}, "second": {"300 K": [757, 558, 359, 154], "600 K": [777, 578, 379, 173], "900 K": [797, 599, 400, 197]}, "third": {"300 K": [null, null, null, null], "600 K": [null, null, null, null], "900 K": [null, null, null, null]}}, "conductivity_over_relaxation_time_1e18_per_ohm_m_s": {"300 K": [0.00071, 0.007, 0.069, 0.6], "600 K": [0.00034, 0.0034, 0.033, 0.29], "900 K": [0.00022, 0.0022, 0.022, 0.2]}, "conductivity_over_relaxation_time_by_axis_1e18_per_ohm_m_s": {"best conducting": {"300 K": [0.0013, 0.013, 0.13, null], "600 K": [null, null, null, null], "900 K": [null, null, null, null]}, "second": {"300 K": [0.00069, 0.0069, 0.068, 0.58], "600 K": [0.00032, 0.0032, 0.031, 0.28], "900 K": [0.00021, 0.0021, 0.021, 0.18]}, "third": {"300 K": [null, null, null, null], "600 K": [null, null, null, null], "900 K": [null, null, null, null]}}, "fermi_level_below_the_valence_band_top_eV": {"300 K": [-0.19, -0.14, -0.08, -0.01], "600 K": [-0.43, -0.31, -0.19, -0.06], "900 K": [-0.67, -0.49, -0.31, -0.12]}, "conductivity_mass_in_electron_masses": {"300 K": [40, 40, 41, 47], "600 K": [84, 84, 85, 96], "900 K": [130, 130, 130, 140]}, "seebeck_mass_in_electron_masses": {"300 K": [8.0, 8.0, 7.9, 6.8], "600 K": [4.6, 4.6, 4.6, 4.0], "900 K": [3.6, 3.6, 3.5, 3.2]}, "highest_power_factor_over_relaxation_time_1e10_W_per_m_K2_s": {"300 K": 1.6, "600 K": 0.96, "900 K": 0.8}, "doping_at_that_power_factor_per_cm3": {"300 K": 6e+20, "600 K": 8e+20, "900 K": 1e+21}, "seebeck_coefficient_at_that_power_factor_microvolt_per_K": {"300 K": 203, "600 K": 203, "900 K": 204}, "gap_of_these_bands_eV": 4.6}, "ground_state": {"method": "r²SCAN", "program": "dft", "energy_above_hull_meV_per_atom": 1, "magnetic_order": "none"}, "notes_on_the_results": {"notes": ["The holes are so heavy that they may hop rather than move in bands, which the calculation assumes.", "The bands are r²SCAN's, corrected by a fit to HSE06's own levels at 37 k-points. Near the edges the fit misses a point that is left out of it by about 2 meV, on average.", "The bands have a gap of 4.60 eV, against a gap of 3.25 eV in r²SCAN with spin–orbit coupling.", "Within 0.3 eV of their top, the valence bands have maxima at the zone-boundary point k = (0, 0, 0.5) (one valley) and at the zone-boundary point k = (0.5, 0.5, 0) (one valley, 0.04 eV lower). Here k is in the reciprocal axes of the conventional cell. Valleys with a barrier of under 15 meV between them count as one. Where two bands cross, the interpolation can make the crossing look like a valley.", "The sums count the calculated bands' states within 1.2 eV of the band edges, with BoltzTraP2's limit on the Fermi function's argument (fd._FD_XMAX) set to 60. For the second set, our script finds the mean squared velocity at each energy in bins of 0.005 meV, on up to eight randomly shifted k-meshes.", "BoltzTraP2 interpolated the bands from 294 k-points that symmetry leaves distinct, and misses further points near the edges by about 1 meV. The crystal's lattice planes lie up to 9.9 Å apart, so each k-point near a band edge was put on a line of 12 across the zone, at right angles to those planes. As a check, the sums were repeated with lines of half as many, and with a Fourier series that is smoother from one line to the next, each time with other random shifts. That changes the given tables of Seebeck coefficients and conductivities by 5% or less, with a coefficient's size taken as at least 86 μV/K and at most 500. Any that it changes by over 5%, or doesn't give, is null, as is an axis's coefficient wherever its conductivity is. So is any mass or power factor that rests on one, or itself changes by over 10%, or whose best doping isn't settled."]}, "run_times": {"this_property": ["r²SCAN+SOC single point with band energies, 5 runs (36 atoms, 24 k-points): from 16 s (bands at 4 k-points) to 3.0 min (bands at 66 k-points) on 16 vCPUs, summing to 4.9 min.", "Gaussian-process model of a hybrid's correction to the bands, 3 runs: 2 to 3 s each on 4 vCPUs (AMD EPYC), summing to 8 s.", "HSE06+SOC single point with band energies, 4 runs (36 atoms, 12 k-points, light settings): from 2.5 min (bands at 6 k-points) to 5.8 min (bands at 9 k-points) on 32 vCPUs (Intel Xeon), summing to 18 min.", "r²SCAN+SOC single point with band energies, 3 runs (36 atoms, 24 k-points): from 87 s to 4.5 min (both of those: bands at 58 k-points) on 16 vCPUs (Intel Xeon), summing to 8.5 min.", "BoltzTraP2, band interpolation and Boltzmann transport, 3 runs (36 atoms, 44 bands): from 41 s (152 irreducible k-points) to 45 s (294 irreducible k-points) on 4 vCPUs (Intel Xeon), summing to 2.1 min.", "BoltzTraP2, band interpolation and search for valleys (36 atoms, 44 bands, 127 irreducible k-points): 3 s on 4 vCPUs (Intel Xeon).", "Together these used 13 vCPU-hours."]}}